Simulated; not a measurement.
{"formula": "Sc3S", "space_group": "Cmcm", "property": "magnetic ordering temperature, exchange couplings and magnons", "method": {"name": "r²SCAN linear response, with a classical Monte Carlo", "program": "The DFT code and UppASD 6.0.2"}, "notes": ["The spins are turned slightly, with all the electrons free to relax, and the energy is mapped on E = −Σ J e·e over pairs of unit vectors, so a positive J favours parallel spins.", "The Curie–Weiss temperature is much rougher than an ordering temperature, and can have the wrong sign where couplings compete.", "A coupling's neighbours are the number of such pairs that an atom of its first site has, on average.", "An element's sites are numbered as they come in the structure."], "caution": "Some of these results are doubtful; see the notes after them.", "values": {"neel_temperature_K": 46, "mean_field_temperature_K": 80, "curie_weiss_temperature_K": 42, "model_keeps_the_order": true, "magnon_bandwidth_meV": 128, "fastest_magnon_speed_km_per_s": 14, "mean_spins_with_what_they_induce_μB": {"Sc1": 0.57}, "chief_couplings": [{"pair": "Sc1–Sc1", "distance_Å": 3.53, "neighbours": 2, "spins": "parallel", "J_meV": 7.2}, {"pair": "Sc1–Sc1", "distance_Å": 4.44, "neighbours": 2, "spins": "opposed", "J_meV": -2.59}, {"pair": "Sc1–Sc1", "distance_Å": 5.73, "neighbours": 4, "spins": "parallel", "J_meV": 0.7}, {"pair": "Sc1–Sc1", "distance_Å": 5.95, "neighbours": 4, "spins": "opposed", "J_meV": -0.3}, {"pair": "Sc1–Sc1", "distance_Å": 7.07, "neighbours": 2, "spins": "parallel", "J_meV": -0.71}, {"pair": "Sc1–Sc1", "distance_Å": 7.77, "neighbours": 4, "spins": "opposed", "J_meV": 0.24}]}, "structure": {"cell": {"a": 3.534, "b": 10.901, "c": 8.306}, "sites": [["Sc", "4c", 0, 0.072, 0.25], ["Sc", "8f", 0, 0.3593, 0.0495], ["S", "4c", 0, 0.7578, 0.25]], "relaxed_in": "r²SCAN", "starting_structure": "a calculated one from the Alexandria database"}, "ground_state": {"method": "r²SCAN", "program": "dft", "energy_above_hull_meV_per_atom": 71, "magnetic_order": "antiferromagnetic", "kind_of_order_is_decided_in_this_method": false}, "notes_on_the_results": {"notes": ["No d or f shell in it has a moment of over 0.25 μB, so the model takes the atoms with the largest moments for its spins. Such moments needn't act as rigid spins, so its temperatures may be far off.", "In this calculation it is a metal. The moment on Sc2 (0.11 μB) counts as induced, and not as a spin. Induced moments are by Hirshfeld's partitioning.", "All of one atom's couplings add up to: Sc1 +20.6 meV. In such a sum each counts as positive where it favours this order. The model fades them out between 12 and 24 Å, and each sum is of the faded ones, though the chief couplings are given whole. In the model, parallel spins lie 4.8 meV per spin above this order, with the structure held.", "In the model this order is stable against every small turn, so no spiral, canting or other order lies lower.", "Moments this small change their size as they turn, which the model leaves out, so the temperatures may be wrong by a factor of two or more.", "The magnons are from linear spin-wave theory without anisotropy. The long waves' speed in the slowest direction couldn't be settled. The higher magnons would be broadened by the electrons' spin flips. The model holds these small moments at a fixed size, so its magnons may be far off.", "The response is on a k-mesh of 648 points, with a smearing of 0.1 eV.", "A metal's distant couplings converge slowly. In our test on 142 metals of up to 16 atoms, by the force theorem, a k-mesh 1.5 times as fine, with the couplings faded out by 36 Å, changed the mean-field temperature by a median 1%. It changed those stiffnesses and magnon speeds that we would give as values by a median 3%, and one in ten by over 14%, and it reversed the order's stability against small turns in 9 of the metals.", "The remaining notes are on the crystal's structure and ground state.", "The magnetic order is undecided, since the lowest states are too close to rank with confidence. DFT often gives a metal weak moments that the real one lacks, so this one's may not be real."]}, "run_times": {"this_property": ["r²SCAN single point (8 atoms, 96 k-points, spin-polarised, light settings): 20 s on 4 vCPUs (AMD EPYC).", "r²SCAN single point with exchange couplings (8 atoms, 648 k-points, spin-polarised): 11 min on 16 vCPUs (Intel Xeon).", "UppASD, classical Heisenberg Monte Carlo temperature scan with the model's ground state and spin waves (2 spins and 726 couplings per cell, supercells of some thousands of spins): 7.0 min on 2 vCPUs (AMD EPYC).", "Together these used 3.1 vCPU-hours."]}}